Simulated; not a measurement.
{"formula": "C14H12ClNO", "space_group": "Pc", "property": "refractive index and optical absorption", "method": {"name": "r²SCAN+rVV10 by independent particles, moved to HSE06's gap, without excitons, local fields, phonons or spin–orbit coupling", "program": "dft", "known_error": "In our tests on three crystals of molecules or rare-gas atoms the refractive index was 6 to 9% too high, partly because their relaxed cells are denser than the measured ones."}, "notes": ["Local fields, which are strong in a molecule or a molecular ion, would lower the index most along its bonds, and can halve the birefringence, though they hardly changed a carbonate's.", "The onsets rest on HSE06's gap, which is too narrow in such crystals, and leave out excitons, which lower a real edge and so take back much of that error, or reverse it. In our two tests, that gap lay 0.3 and 0.4 eV above the measured edge of absorption.", "Coordinates of k are in the reciprocal axes of the conventional cell.", "The remaining notes are on the crystal's structure and ground state.", "In a crystal of molecules, the gap in r²SCAN+rVV10 was typically 35 to 45% narrower than by G₀W₀ in our tests."], "structure": {"cell": {"a": 13.714, "b": 6.735, "c": 6.026, "beta": 95.99}, "sites": [["C", "2a", 0, 0.1689, 0], ["C", "2a", 0.0162, 0.3295, 0.4263], ["C", "2a", 0.0917, 0.1874, 0.1189], ["C", "2a", 0.1006, 0.2694, 0.3336], ["C", "2a", 0.2709, 0.3097, 0.3731], ["C", "2a", 0.3652, 0.2864, 0.5005], ["C", "2a", 0.3724, 0.2133, 0.7222], ["C", "2a", 0.4512, 0.322, 0.3997], ["C", "2a", 0.4647, 0.1743, 0.8346], ["C", "2a", 0.5414, 0.2826, 0.5149], ["C", "2a", 0.5489, 0.2086, 0.7321], ["C", "2a", 0.8168, 0.2069, 0.9591], ["C", "2a", 0.9152, 0.2311, 0.0896], ["C", "2a", 0.9251, 0.3122, 0.3042], ["H", "2a", 0.0232, 0.3918, 0.593], ["H", "2a", 0.1562, 0.1321, 0.0495], ["H", "2a", 0.2343, 0.2139, 0.7107], ["H", "2a", 0.2699, 0.3465, 0.196], ["H", "2a", 0.446, 0.3776, 0.2301], ["H", "2a", 0.4694, 0.1147, 1.0022], ["H", "2a", 0.6202, 0.1765, 0.8195], ["H", "2a", 0.7852, 0.061, -0.0105], ["H", "2a", 0.7651, 0.3194, 1.0047], ["H", "2a", 0.8222, 0.2179, 0.78], ["H", "2a", 0.8604, 0.3627, 0.3775], ["H", "2a", 0.9939, 0.1031, 0.8349], ["O", "2a", 0.2923, 0.1798, 0.8249], ["N", "2a", 0.191, 0.2801, 0.4643], ["Cl", "2a", 0.6472, 0.316, 0.3829]], "relaxed_in": "r²SCAN+rVV10", "starting_structure": "a measured one from the Crystallography Open Database"}, "values": {"refractive_index_at_long_wavelengths": 1.9, "electronic_permittivity": 3.59, "refractive_index_at_589_nm": 2.0, "refractive_index_at_589_nm_by_polarisation": {"along b": 1.61, "at 10° from c": 1.93, "at 16° from a": 2.39}, "birefringence_at_long_wavelengths": 0.6, "birefringence_at_589_nm": 0.773, "abbe_number": 9.2, "onset_of_direct_absorption_at_1_per_μm_eV": 3.45, "onset_above_band_gap_eV": 0.11, "onset_of_direct_absorption_at_10_per_μm_eV": 3.46, "direct_absorption_at_589_nm_per_μm": 0, "efficiency_of_an_ideal_solar_cell_0.5_μm_thick_by_direct_absorption_percent": 1.4}, "ground_state": {"method": "r²SCAN+rVV10", "program": "dft", "energy_above_hull_meV_per_atom": 226, "magnetic_order": "none"}, "notes_on_the_results": {"notes": ["Every transition is moved up by 0.73 eV, which makes the least direct gap 3.45 eV, as in HSE06. The band gap in HSE06 is 3.34 eV, and without phonons nothing is absorbed between the two.", "The transition across r²SCAN+rVV10's least direct gap, at the zone-boundary point k = (0.5, 0, 0), is weak: its Kane energy 2|p|²/m is 0.92 eV, as a mean over polarisations. That is summed over the 2 transitions within about 0.03 eV of the lowest. The first transition at that point whose mean Kane energy is 1 eV or more lies 0.15 eV higher. But absorption is strong just above that gap, so the transition across the least direct gap doesn't describe the edge.", "The polarisations' onsets lie close together: their spread, from where one reaches 1 per μm to where all do, is 0.02 eV.", "Up to 10 eV, the mean ε₂, smoothed by 0.1 eV, has peaks of 8.4 at 3.5 eV, 3.7 at 5.5 eV and 3.4 at 6.1 eV.", "The remaining notes are on the crystal's structure and ground state.", "Its volume ends 7% smaller than in the measured structure from which it began. The calculation leaves out thermal and zero-point expansion."]}, "run_times": {"this_property": ["HSE06 single point with band energies (58 atoms, 24 k-points, bands at 4 k-points): 25 s on 32 vCPUs (AMD EPYC).", "r²SCAN+rVV10 single point with independent-particle optics (58 atoms, 36 k-points, 18-point k-mesh for the optics, 223 bands, k·p interpolation between the k-points): 36 s on 16 vCPUs (AMD EPYC).", "r²SCAN+rVV10 single point with independent-particle optics (58 atoms, 36 k-points, 1 k-point for the optics, 81 empty bands): 27 s on 16 vCPUs (AMD EPYC).", "Together these used 30 vCPU-minutes."]}}